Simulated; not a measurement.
{"material": "Pnma GeSe(001) on P-4m2 CdZnTe₂(100) [zincblende (110)]", "family": "junctions of semiconductors and insulators", "design": {"substrate": "CdZnTe2", "film": "GeSe", "fit": 1}, "method": "One abrupt interface between two stoichiometric slabs in vacuum, at 0 K, with the film strained to the substrate. Indices are on the axes of each space group's standard setting. Each crystal was relaxed beforehand in r²SCAN+rVV10 in VASP. The learned potential PET-MAD ranked its faces and endings, and with D3 chose the arrangement, and but for magnetic metals and some other magnets set the film's thinning and inner displacements and each slab's far face, which DFT holds as they are. r²SCAN+rVV10 in our DFT code (PAW, 480 eV, dipole correction) relaxed up to 6 Å on each side of the interface, and the same atoms of each slab alone, for up to three pairs of endings. The values are those of the pair with the highest work of separation less the cost of its two cuts, which is the potential's less what the bare slabs gain in DFT. Band edges are those of the unstrained bulk crystals in HSE06, plus any spin–orbit shift from r²SCAN in VASP, lined up by the atoms' potentials in each slab's middle, and followed to the interface along any field there.", "check_against_measurements": {"summary": "The valence offsets were compared with published measurements on 103 pairs, whatever face was measured, and the conduction offsets on 40, many of them derived from measured gaps. They were 0.91 and 0.93 eV off (root mean square). Half of the valence offsets were within 0.38 eV, but 19 missed by over 1 eV, and the worst by 3.9 eV. Sorted afterwards, those with a face that is said to be made neutral by a partly filled plane, or with a warning of a field, did no better than predicting no change, and those with a gap of over 6 eV were about 1.2 eV off. The work and the dipole are unchecked. About a fifth of the library was added after this comparison: most of its magnets, ordered alloys and semimetals, every crystal of over 24 atoms, and those with Pr, Nd or a noble gas.", "properties": {"valence offset": {"bar": "missed, with a mean error in a change of 0.92 eV, against a bar of 0.35 and 1.76 for predicting no change", "least_change_taken_as_resolved": "0.95 eV"}, "conduction offset": {"bar": "missed, with a mean error in a change of 0.70 eV, against a bar of 0.35 and 1.42 for predicting no change", "least_change_taken_as_resolved": "0.95 eV"}}}, "warnings": ["Under this face, CdZnTe₂'s ordered cell has planes with unlike shares of Cd and Zn, where a random alloy's are alike. So its bare levels and the values belong to this ordering and ending, and needn't be the alloy's.", "CdZnTe₂ is a small ordered cell, which stands for a crystal whose mixed atoms are usually disordered. Its gap and band edges may differ from a random one's by a few tenths of an eV.", "Nothing tests how far the two crystals would react in time, or whether this interface could be grown. Other faces, endings or oxygen contents can give very different values."], "caution": "Some of these results are doubtful; see the notes after them.", "substrate": {"formula": "CdZnTe2", "space_group": "P-4m2", "lattice_lengths_A": [4.431, 4.431, 6.381], "face": "(100)", "cells_in_the_ending": 1, "outer_planes_before_relaxing": "ZnTe, CdTe at 2.2 Å", "on_the_relaxed_bare_face": "each element's outermost atom lies at a depth of 0.0 Å for Te, 0.8 Å for Zn and 2.3 Å for Cd", "hse06_gap_eV": 1.53, "r2scan_rvv10_gap_without_spin_orbit_coupling_eV": 1.36, "spin_orbit_coupling_included": true, "bare_ionisation_energy_eV": 5.42, "bare_electron_affinity_eV": 3.89}, "film": {"formula": "GeSe", "space_group": "Pnma", "lattice_lengths_A": [10.904, 3.785, 4.571], "face": "(001)", "cells_in_the_ending": 1, "outer_planes_before_relaxing": "Ge, Se₂ at 1.8 Å, Ge at 2.3 Å", "on_the_relaxed_bare_face": "each element's outermost atom lies at a depth of 0.0 Å for Ge and 1.2 Å for Se", "note": "The lattice lengths are the unstrained crystal's, and the bare levels the strained film's.", "hse06_gap_eV": 1.33, "r2scan_rvv10_gap_without_spin_orbit_coupling_eV": 1.04, "spin_orbit_coupling_included": true, "bare_ionisation_energy_eV": 4.84, "bare_electron_affinity_eV": 3.51}, "fit": "2 cells of GeSe(001) on 3 of CdZnTe₂(100), with [010] along [011], in 84.8 Å² and 140 atoms; the film is strained by +2.9% and −0.1% in the plane and −2.3% along its normal", "values": {"valence_offset_eV": 0.55, "conduction_offset_eV": 0.36, "work_of_separation_J_per_m2": 0.26, "shortest_distance_across_A": 2.48, "interface_dipole_eV": -0.02, "alignment": "staggered (type II), with the lower conduction edge in CdZnTe₂ and the higher valence edge in GeSe"}, "standard_errors": {"valence_offset_eV": 0.03, "conduction_offset_eV": 0.03, "interface_dipole_eV": 0.02, "shortest_distance_across_A": 0.09}, "definitions": {"valence_offset_eV": "The film's valence edge less the substrate's.", "conduction_offset_eV": "The film's conduction edge less the substrate's.", "work_of_separation_J_per_m2": "The energy to part the interface into two relaxed slabs, with the film still strained.", "shortest_distance_across_A": "The shortest distance between an atom of the substrate and one of the film.", "interface_dipole_eV": "How far joining raises the film's levels against the substrate's, from where a common vacuum level puts them.", "standard_errors": "Rough allowances for tied endings, a field in a slab, charge in r²SCAN's bands or a semimetal's gap on the k-mesh. They aren't statistical, and leave out the method's own error."}, "search": ["the learned potential PET-MAD, with D3's dispersion, relaxed 32 placings of 2 pairs of endings, and has a work of separation of 0.28 J/m² for this one", "CdZnTe₂ ends, before relaxing and in one cell of its face, in ZnTe, CdTe at 2.2 Å", "GeSe ends, before relaxing and in one cell of its face, in Ge, Se₂ at 1.8 Å, Ge at 2.3 Å", "CdZnTe₂'s indices are on its ordered cell's axes, and its (100) is the (110) face of its parent zincblende"], "other_endings": ["in the same DFT with CdZnTe₂ ending in CdTe, ZnTe at 2.2 Å, which ranks 0.01 J/m² behind: valence offset +0.49 eV, conduction offset +0.30 eV, dipole +0.02 eV and work of separation 0.26 J/m², with a bare ionisation energy of 5.32 eV for CdZnTe₂ and Ge–Cd nearest across (its joined cell's furthest atom, of Ge, moved 1.17 Å)", "another pair of endings ties with the first, in this ranking or in the potential's alone, so its values could have come first"], "bonding": "shortest distance across 2.48 Å (Ge–Zn, the film's atom first); contacts within 1.17 times their covalent radii and 0.7 Å of both atoms' shortest: Ge–Zn 1.2 per nm² at 2.48 Å, Ge–Te 1.2 per nm² at 2.89 Å", "structure": {"cell_A": [[4.431, 6.381, 0.0], [-8.861, 6.381, 0.0], [0.0, 0.0, 60.48]], "symbols": "Cd Te Zn Te Cd Te Zn Te Cd Te Zn Te Cd Te Zn Te Cd Te Zn Te Cd Te Zn Te Cd Te Zn Te Cd Te Zn Te Cd Te Zn Te Cd Te Zn Te Cd Te Zn Te Cd Te Zn Te Cd Te Zn Te Cd Te Zn Te Cd Te Zn Te Ge Se Se Ge Ge Se Se Ge Ge Se Se Ge Ge Se Se Ge Ge Se Se Ge Ge Se Se Ge Ge Se Se Ge Ge Se Se Ge Ge Se Se Ge Ge Se Se Ge Ge Se Se Ge Ge Se Se Ge Ge Se Se Ge Ge Se Se Ge Ge Se Se Ge Ge Se Se Ge Ge Se Se Ge Ge Se Se Ge Ge Se Se Ge Ge Se Se Ge", "substrate_atoms": 60, "positions_from_the_learned_potential_A": [[-4.43, 5.92, 8.57], [-2.22, 10.85, 7.85], [-2.22, 9.61, 10.16], [-4.43, 8.13, 10.21], [-4.43, 6.38, 12.42], [-2.22, 11.03, 12.42], [-2.22, 9.57, 14.63], [-4.43, 8.11, 14.63], [-4.43, 6.38, 16.85], [-2.22, 11.03, 16.85], [-2.22, 9.57, 19.06], [-4.43, 8.11, 19.06], [-4.43, 6.38, 21.28], [-2.22, 11.03, 21.28], [-2.2, 9.53, 23.45], [-4.45, 8.11, 23.5], [-4.47, 6.42, 25.76], [-2.22, 11.03, 25.65], [-2.21, 9.09, 27.38], [-4.32, 7.84, 28.16], [-4.43, 12.3, 8.57], [2.21, 4.46, 7.85], [2.21, 3.23, 10.16], [-0.0, 1.75, 10.21], [0.0, 0.0, 12.42], [2.22, 4.65, 12.42], [2.22, 3.19, 14.63], [0.0, 1.73, 14.63], [0.0, 0.0, 16.85], [2.22, 4.65, 16.85], [2.22, 3.19, 19.06], [0.0, 1.73, 19.06], [0.0, 0.0, 21.28], [2.22, 4.65, 21.28], [2.21, 3.2, 23.49], [0.0, 1.72, 23.48], [4.41, 6.36, 25.69], [2.21, 4.63, 25.75], [-6.47, 9.35, 27.78], [-0.09, 1.82, 27.79], [-0.0, 5.92, 8.57], [-2.22, 4.46, 7.85], [-2.22, 3.23, 10.16], [-0.0, 8.13, 10.21], [0.0, 6.38, 12.42], [-2.22, 4.65, 12.42], [-2.22, 3.19, 14.63], [-0.0, 8.11, 14.63], [0.0, 6.38, 16.85], [-2.22, 4.65, 16.85], [-2.22, 3.19, 19.06], [-0.0, 8.11, 19.06], [0.0, 6.38, 21.28], [-2.22, 4.65, 21.28], [-2.23, 3.15, 23.43], [0.01, 8.05, 23.57], [0.03, 6.42, 25.93], [-2.22, 4.74, 25.56], [-2.42, 2.87, 27.31], [-0.03, 8.03, 28.26], [-0.18, 9.27, 52.63], [-0.47, 7.09, 51.29], [-1.99, 10.55, 51.38], [1.62, 5.62, 50.84], [-2.81, 8.76, 49.71], [2.51, 7.36, 49.19], [-4.83, 10.19, 49.13], [0.43, 8.79, 48.56], [-3.93, 11.92, 47.44], [-0.41, 7.02, 46.9], [-1.89, 10.52, 46.82], [1.64, 5.61, 46.35], [-2.8, 8.79, 45.13], [2.55, 7.33, 44.66], [-4.84, 10.21, 44.58], [0.49, 8.74, 44.12], [-3.94, 11.93, 42.89], [-0.41, 7.02, 42.43], [-1.89, 10.52, 42.35], [1.64, 5.61, 41.89], [-2.8, 8.79, 40.66], [2.55, 7.33, 40.2], [-4.84, 10.21, 40.12], [0.49, 8.74, 39.66], [-3.94, 11.93, 38.43], [-0.41, 7.02, 37.97], [-1.89, 10.52, 37.89], [1.64, 5.61, 37.42], [-2.8, 8.79, 36.2], [2.55, 7.33, 35.73], [-4.84, 10.21, 35.65], [0.5, 8.76, 35.12], [-3.96, 12.0, 34.03], [-0.43, 7.05, 33.44], [-1.91, 10.56, 33.34], [1.62, 5.66, 32.89], [-2.88, 8.76, 31.72], [2.44, 7.43, 31.19], [-4.91, 10.26, 31.59], [4.19, 6.18, 29.86], [-2.4, 6.08, 52.63], [-2.68, 3.9, 51.29], [-4.2, 7.36, 51.38], [-0.59, 2.43, 50.84], [-5.02, 5.57, 49.71], [0.29, 4.17, 49.19], [-7.05, 7.0, 49.13], [-1.79, 5.6, 48.56], [-6.15, 8.73, 47.44], [-2.63, 3.83, 46.9], [-4.1, 7.33, 46.82], [-0.58, 2.42, 46.35], [-5.01, 5.6, 45.13], [0.33, 4.14, 44.66], [-7.06, 7.02, 44.58], [-1.72, 5.55, 44.12], [-6.16, 8.74, 42.89], [-2.63, 3.83, 42.43], [-4.1, 7.33, 42.35], [-0.58, 2.42, 41.89], [-5.01, 5.6, 40.66], [0.33, 4.14, 40.2], [-7.06, 7.02, 40.12], [-1.72, 5.55, 39.66], [-6.16, 8.74, 38.43], [-2.63, 3.83, 37.97], [-4.1, 7.33, 37.89], [-0.58, 2.42, 37.42], [-5.01, 5.6, 36.2], [0.33, 4.14, 35.73], [-7.05, 7.01, 35.73], [-1.72, 5.55, 35.12], [-6.17, 8.78, 33.98], [-2.61, 3.82, 33.43], [-4.14, 7.27, 33.4], [-0.57, 2.4, 32.88], [-5.02, 5.62, 31.68], [0.2, 4.24, 31.22], [-7.11, 7.15, 31.16], [-6.74, 9.43, 30.24]], "relaxed_positions_A": [[-4.43, 5.92, 8.57], [-2.22, 10.85, 7.85], [-2.22, 9.61, 10.16], [-4.43, 8.13, 10.21], [-4.43, 6.38, 12.42], [-2.22, 11.03, 12.42], [-2.22, 9.57, 14.63], [-4.43, 8.11, 14.63], [-4.43, 6.38, 16.85], [-2.22, 11.03, 16.85], [-2.22, 9.57, 19.06], [-4.43, 8.11, 19.06], [-4.43, 6.38, 21.28], [-2.22, 11.03, 21.28], [-2.2, 9.54, 23.46], [-4.45, 8.11, 23.5], [-4.47, 6.42, 25.76], [-2.23, 11.04, 25.65], [-2.2, 9.09, 27.37], [-4.31, 7.84, 28.14], [-4.43, 12.3, 8.57], [2.21, 4.46, 7.85], [2.21, 3.23, 10.16], [-0.0, 1.75, 10.21], [0.0, 0.0, 12.42], [2.22, 4.65, 12.42], [2.22, 3.19, 14.63], [0.0, 1.73, 14.63], [0.0, 0.0, 16.85], [2.22, 4.65, 16.85], [2.22, 3.19, 19.06], [0.0, 1.73, 19.06], [0.0, 0.0, 21.28], [2.22, 4.65, 21.28], [2.21, 3.2, 23.5], [0.0, 1.71, 23.49], [4.39, 6.37, 25.72], [2.21, 4.62, 25.75], [-6.46, 9.34, 27.78], [-0.09, 1.83, 27.81], [-0.0, 5.92, 8.57], [-2.22, 4.46, 7.85], [-2.22, 3.23, 10.16], [-0.0, 8.13, 10.21], [0.0, 6.38, 12.42], [-2.22, 4.65, 12.42], [-2.22, 3.19, 14.63], [0.0, 8.11, 14.63], [0.0, 6.38, 16.85], [-2.22, 4.65, 16.85], [-2.22, 3.19, 19.06], [0.0, 8.11, 19.06], [0.0, 6.38, 21.28], [-2.22, 4.65, 21.28], [-2.23, 3.15, 23.44], [0.01, 8.04, 23.57], [0.03, 6.42, 25.94], [-2.23, 4.73, 25.56], [-2.42, 2.86, 27.31], [-0.03, 8.02, 28.26], [-0.18, 9.27, 52.62], [-0.47, 7.09, 51.28], [-1.99, 10.55, 51.37], [1.62, 5.62, 50.83], [-2.81, 8.76, 49.7], [2.51, 7.36, 49.18], [-4.83, 10.19, 49.12], [0.43, 8.8, 48.56], [-3.93, 11.92, 47.44], [-0.41, 7.02, 46.89], [-1.89, 10.52, 46.81], [1.64, 5.61, 46.35], [-2.8, 8.79, 45.12], [2.55, 7.33, 44.65], [-4.84, 10.21, 44.57], [0.49, 8.75, 44.12], [-3.94, 11.93, 42.89], [-0.41, 7.02, 42.43], [-1.89, 10.52, 42.35], [1.64, 5.61, 41.88], [-2.8, 8.79, 40.66], [2.55, 7.33, 40.19], [-4.84, 10.21, 40.11], [0.49, 8.75, 39.65], [-3.94, 11.93, 38.42], [-0.41, 7.02, 37.96], [-1.89, 10.52, 37.88], [1.64, 5.61, 37.42], [-2.8, 8.79, 36.19], [2.55, 7.33, 35.73], [-4.84, 10.22, 35.64], [0.5, 8.77, 35.12], [-3.97, 12.02, 34.02], [-0.42, 7.05, 33.41], [-1.91, 10.56, 33.35], [1.64, 5.66, 32.9], [-2.88, 8.78, 31.72], [2.44, 7.44, 31.18], [-4.91, 10.29, 31.62], [4.19, 6.16, 29.85], [-2.4, 6.08, 52.62], [-2.68, 3.9, 51.28], [-4.2, 7.36, 51.37], [-0.59, 2.43, 50.83], [-5.02, 5.57, 49.7], [0.29, 4.17, 49.18], [-7.05, 7.0, 49.12], [-1.79, 5.61, 48.56], [-6.15, 8.73, 47.44], [-2.63, 3.83, 46.89], [-4.1, 7.33, 46.81], [-0.58, 2.42, 46.35], [-5.01, 5.6, 45.12], [0.33, 4.14, 44.65], [-7.06, 7.02, 44.57], [-1.72, 5.56, 44.12], [-6.16, 8.74, 42.89], [-2.63, 3.83, 42.43], [-4.1, 7.33, 42.35], [-0.58, 2.42, 41.88], [-5.01, 5.6, 40.66], [0.33, 4.14, 40.19], [-7.06, 7.02, 40.11], [-1.72, 5.56, 39.65], [-6.16, 8.74, 38.42], [-2.63, 3.83, 37.96], [-4.1, 7.33, 37.88], [-0.58, 2.42, 37.42], [-5.01, 5.6, 36.19], [0.33, 4.14, 35.73], [-7.04, 7.03, 35.7], [-1.71, 5.56, 35.12], [-6.18, 8.79, 33.96], [-2.61, 3.83, 33.42], [-4.13, 7.27, 33.41], [-0.57, 2.4, 32.9], [-5.03, 5.62, 31.67], [0.21, 4.25, 31.23], [-7.13, 7.17, 31.17], [-6.73, 9.46, 30.24]], "largest_force_eV_per_A": 0.043}, "notes_on_the_results": {"warnings": ["The calculated cell of GeSe differs in shape from its measured one by over 5%, so the fit and the strains may not be the real crystal's."]}, "run_times": ["structure search with the learned potential PET-MAD and D3 (140 atoms): 256 s on 16 vCPUs (Intel Xeon).", "r²SCAN+rVV10 potentials and edges of a bulk crystal in our DFT code, 2 runs (4 to 8 atoms): 5 to 7 s each on 16 vCPUs (AMD EPYC).", "HSE06 band edges of a bulk crystal in our DFT code, 2 runs (4 to 8 atoms): 8 to 10 s each on 16 vCPUs (AMD EPYC).", "r²SCAN+rVV10 relaxation of a slab in our DFT code, 5 runs (60 to 140 atoms): 32 to 346 s each on 16 vCPUs (AMD EPYC, Intel Xeon).", "r²SCAN+rVV10 single point of a slab in our DFT code, 5 runs (60 to 140 atoms): 51 to 391 s each on 16 vCPUs (AMD EPYC, Intel Xeon)."]}